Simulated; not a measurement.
{"material": "amorphous Ge₁₂Te₇₀Se₁₈", "family": "selector and phase-change alloys", "design": {"base": "Te", "second": "Ge", "second_percent": 12, "third": "Se", "third_percent": 18, "fourth": null, "fourth_percent": 0}, "nominal_atomic_percent": {"Ge": 12.0, "Se": 18.0, "Te": 70.0}, "method": "One cell of this glass, which learned potentials quenched from the melt and DFT then relaxed. One cell's values scatter about the glass's. The melts were cooled under a load, which was chosen to bring six trial glasses near their measured densities. So fast a quench leaves more disorder than a real glass has, and the composition may really crystallise or unmix. VASP then calculated the cells in r²SCAN+rVV10 at one k-point, without spin. A cell counts as relaxed if no force is over 0.15 eV/Å. A learned potential proposes how the ions follow a strain or a field, and directions in which it slides are pinned. That can leave one cell's modulus a fifth too high. The moduli are Voigt's averages, an upper bound. Neighbours are counted within 0.4 Å of the sum of their covalent radii but not across four-membered rings, and their means are over the atoms. The mean bond length averages each kind of bond's median. The formation energy is from the elements' crystals and molecules, whose runs had their own cutoff and k-meshes, with no correction. The electrons' responses are plain r²SCAN's. The spectrum is of independent electrons on a finer mesh, with the empty bands raised by HSE06's shift. Tauc's line is fitted where α is 100,000 to 400,000 per cm. The index is at 1550 nm, from that spectrum alone. The index leaves out the defects' absorption, below the Tauc gap or under 0.25 eV in r²SCAN. A nearly gapless cell's index can be a fifth from the others'.", "check_against_measurements": {"summary": "Against measurements on chalcogenide films and glasses, this method's mean error, and its root-mean-square error in a change, were: density 3% low and 4% (32 cases, and 1 with no value); Young's modulus 14% low and 20% (32 cases); index 7% high and 11% (18 cases); dielectric constant κ 4% high and 24% (8 cases, and 2 with no value); Tauc gap 22% low and 29% (27 cases). Over amorphous materials of all sorts, they were 1% high and 2% for 50 bond lengths, and 1% high and 13% for 53 coordination numbers. Between like materials the Tauc gap did no better than predicting no change. There were too few cases to judge dielectric constant κ. No formation energy or thermal conductivity was compared.", "properties": {"density": {"bar": "met", "least_change_taken_as_resolved": "10%"}, "Young's modulus": {"bar": "missed, with an error in a change of 20%, against a bar of 13% and 44% for predicting no change", "least_change_taken_as_resolved": "22%"}, "refractive index": {"bar": "missed, with an error in a change of 11%, against a bar of 3.5% and 22% for predicting no change", "least_change_taken_as_resolved": "13%"}, "mean bond length": {"bar": "missed, with an error in a change of 2.7% among films, against a bar of 2% and 22% for predicting no change", "least_change_taken_as_resolved": "4%"}, "mean coordination number": {"bar": "missed, with an error in a change of 13% (15% among films), against a bar of 10% and 69% for predicting no change", "least_change_taken_as_resolved": "17%"}}, "failed": {"Tauc gap, between like materials": "an error in a change of 29%, against a bar of 9% and 24% for predicting no change"}}, "atoms_in_the_cell": {"Ge": 12, "Se": 18, "Te": 70}, "density_g_per_cm3": 5.29, "youngs_modulus_gpa": 18.741, "mean_coordination": 2.32, "mean_bond_length_angstrom": 2.667, "formation_energy_ev_per_atom": 0.039, "refractive_index": 4.269, "tauc_gap_ev": 0.677, "bulk_modulus_gpa": 14.504, "shear_modulus_gpa": 7.294, "electronic_dielectric_constant": 16.234, "hse06_gap_between_levels_at_gamma_ev": 0.555, "failures": [], "structure_from_the_learned_potential": {"cubic_cell_side_angstrom": 15.026, "positions_angstrom": {"Ge": [[12.581, 2.984, 9.128], [2.68, 5.139, 6.753], [13.476, 7.856, 3.35], [7.621, 6.056, 7.589], [0.669, 8.249, 6.367], [5.328, 3.879, 11.693], [13.336, 14.798, 7.137], [9.009, 3.975, 10.055], [12.042, 12.456, 9.586], [1.979, 3.901, 10.026], [4.653, 0.69, 10.998], [14.035, 5.21, 6.485]], "Se": [[6.056, 6.115, 5.739], [4.997, 1.733, 13.08], [7.576, 2.792, 11.466], [13.669, 12.551, 7.857], [6.553, 14.47, 10.218], [11.23, 8.376, 2.872], [0.775, 3.66, 6.844], [4.344, 2.671, 9.648], [3.053, 5.964, 8.911], [2.129, 6.814, 5.141], [14.365, 7.837, 1.142], [10.705, 2.332, 10.417], [14.526, 9.496, 4.706], [14.151, 7.153, 7.797], [8.399, 3.796, 7.762], [13.861, 4.598, 10.347], [13.897, 0.991, 9.128], [11.505, 10.133, 9.677]], "Te": [[0.211, 4.852, 14.051], [8.924, 0.078, 2.709], [13.517, 5.355, 3.958], [2.364, 0.796, 7.118], [6.004, 9.565, 7.651], [2.745, 10.246, 1.98], [5.931, 8.263, 13.07], [12.589, 4.441, 0.628], [2.37, 2.722, 3.35], [0.462, 10.581, 0.484], [12.562, 13.41, 11.977], [10.853, 0.236, 6.452], [11.021, 5.311, 13.434], [9.916, 3.987, 4.133], [11.883, 10.962, 2.829], [8.151, 14.375, 13.701], [4.323, 12.63, 4.914], [2.539, 5.18, 12.386], [7.887, 2.169, 4.589], [1.853, 12.298, 3.697], [7.568, 3.568, 0.717], [9.597, 7.688, 7.11], [3.68, 13.752, 14.968], [1.118, 8.108, 11.269], [1.157, 12.845, 13.96], [3.754, 7.521, 14.932], [5.113, 0.386, 4.055], [3.228, 9.634, 12.099], [9.332, 10.507, 10.975], [11.749, 1.668, 0.219], [5.136, 6.476, 2.081], [4.78, 3.852, 5.805], [12.458, 7.562, 12.635], [10.889, 11.327, 5.372], [14.786, 2.541, 2.451], [1.399, 6.182, 1.358], [3.663, 3.951, 1.248], [5.029, 11.365, 14.909], [8.009, 8.298, 4.85], [6.152, 0.033, 1.537], [13.653, 3.002, 12.339], [9.99, 14.014, 9.167], [8.97, 5.531, 1.968], [7.006, 0.752, 8.057], [1.949, 1.491, 14.29], [10.855, 9.662, 13.559], [0.757, 1.182, 11.805], [6.055, 9.27, 2.64], [6.946, 12.009, 12.912], [2.807, 13.858, 10.906], [0.036, 0.173, 0.876], [8.338, 11.087, 4.443], [9.251, 6.52, 10.704], [0.042, 10.26, 9.843], [8.312, 7.647, 14.398], [3.345, 13.455, 8.168], [11.784, 4.083, 6.993], [9.436, 2.531, 13.923], [7.165, 13.639, 6.292], [13.161, 13.761, 3.187], [11.624, 0.976, 3.723], [0.318, 14.941, 5.418], [10.28, 13.717, 0.329], [13.315, 11.017, 13.006], [4.166, 9.719, 5.616], [8.389, 9.726, 1.205], [6.563, 6.573, 9.944], [1.879, 10.084, 7.742], [8.45, 11.843, 8.2], [4.726, 10.778, 9.812]]}}, "structure_relaxed_by_dft": {"cubic_cell_side_angstrom": 15.217, "positions_angstrom": {"Ge": [[12.825, 3.086, 9.205], [2.668, 5.148, 6.92], [13.797, 8.0, 3.264], [7.413, 5.924, 7.619], [0.762, 8.338, 6.434], [5.603, 3.713, 12.089], [13.499, 15.078, 7.238], [9.092, 3.967, 10.054], [12.19, 12.717, 9.73], [2.073, 3.848, 10.203], [4.76, 0.605, 11.243], [14.24, 5.372, 6.494]], "Se": [[6.028, 5.906, 5.67], [5.307, 1.453, 13.379], [7.786, 2.625, 11.458], [13.782, 12.796, 7.958], [6.586, 14.531, 10.344], [11.669, 8.779, 2.555], [0.71, 3.747, 6.942], [4.497, 2.666, 10.009], [3.09, 5.958, 9.071], [2.197, 6.821, 5.27], [14.615, 7.87, 1.004], [10.904, 2.471, 10.461], [14.885, 9.55, 4.673], [14.369, 7.3, 7.847], [8.471, 3.778, 7.761], [14.122, 4.62, 10.52], [14.008, 0.993, 9.306], [11.51, 10.39, 9.78]], "Te": [[0.392, 4.835, 14.195], [9.149, 15.066, 3.012], [13.466, 5.563, 4.004], [2.385, 0.877, 7.267], [5.956, 9.621, 8.008], [2.6, 10.52, 2.027], [6.131, 8.446, 13.139], [12.748, 4.566, 0.572], [2.483, 3.241, 3.54], [0.431, 10.738, 0.363], [12.819, 13.477, 12.172], [11.038, 0.387, 6.435], [11.139, 5.323, 13.594], [9.752, 3.933, 4.256], [12.154, 11.304, 2.925], [8.491, 14.443, 13.879], [4.34, 12.68, 5.014], [2.667, 5.248, 12.488], [7.758, 1.989, 4.679], [1.845, 12.521, 3.887], [7.516, 3.148, 0.722], [9.28, 7.711, 7.185], [3.22, 14.461, 14.703], [1.245, 8.246, 11.288], [0.817, 13.184, 14.151], [3.81, 7.706, 14.852], [5.277, 0.225, 3.81], [3.269, 9.845, 12.18], [9.479, 10.68, 11.29], [11.874, 1.745, 0.29], [5.106, 6.762, 1.898], [4.738, 3.711, 6.094], [12.475, 7.584, 12.605], [11.059, 11.43, 5.486], [15.115, 2.894, 2.574], [1.509, 6.416, 1.201], [4.183, 4.063, 1.489], [4.981, 11.704, 0.002], [8.399, 8.199, 4.596], [6.708, 14.43, 1.737], [13.761, 3.026, 12.507], [10.177, 14.33, 9.256], [8.595, 5.249, 2.079], [7.132, 0.602, 8.193], [1.847, 1.796, 14.609], [10.96, 9.674, 13.686], [0.715, 1.267, 12.074], [6.039, 9.984, 2.091], [7.206, 11.968, 13.504], [2.808, 14.068, 11.129], [15.121, 0.435, 1.204], [8.498, 11.014, 4.593], [9.136, 6.521, 10.667], [15.167, 10.287, 9.854], [8.379, 7.685, 14.556], [3.26, 13.712, 8.376], [12.022, 4.206, 7.067], [9.577, 2.51, 14.104], [7.276, 13.594, 6.514], [13.323, 14.308, 3.305], [11.814, 1.415, 3.82], [0.299, 0.043, 5.544], [10.533, 14.026, 0.493], [13.464, 10.952, 12.945], [4.331, 9.839, 5.821], [8.607, 9.735, 1.282], [6.404, 6.374, 10.022], [1.831, 10.276, 7.786], [8.886, 12.049, 8.239], [4.763, 11.081, 10.009]]}}, "run_times": ["melt and quench on a learned NEP in LAMMPS, and an anneal on PET-MAD-S 1.6, 6 runs (100 atoms): 943 to 971 s each on 4 vCPUs (AMD EPYC).", "r²SCAN+rVV10 relaxation in VASP, 6 runs (100 atoms): 765 to 2,453 s each on 16 vCPUs (AMD EPYC, Intel Xeon).", "r²SCAN response to a field in VASP, with no result, 3 runs: 107 to 200 s each on 16 vCPUs (AMD EPYC).", "r²SCAN+rVV10 elastic constants in VASP, 6 runs (100 atoms): 907 to 1,817 s each on 16 vCPUs (AMD EPYC, Intel Xeon).", "HSE06 levels in VASP, 4 runs (100 atoms): 194 to 358 s each on 16 vCPUs (AMD EPYC, Intel Xeon).", "r²SCAN optical spectrum in VASP, 4 runs (100 atoms): 576 to 800 s each on 16 vCPUs (AMD EPYC, Intel Xeon).", "r²SCAN response to a field in VASP (100 atoms): 4,169 s on 16 vCPUs (AMD EPYC).", "r²SCAN+rVV10 force constants in VASP (100 atoms): 688 s on 16 vCPUs (AMD EPYC)."]}